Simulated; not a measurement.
{"formula": "Ti5Nb5Sn6", "space_group": "Amm2", "property": "relaxed structure and formation energy", "method": {"name": "r²SCAN", "program": "dft", "known_error": "On alloys and other crystals with few anions or none in our tests, it missed measured formation enthalpies by 0.05 eV per atom and volumes by 1.5% on average. Its competing phases and elements may have used any of our builds. Put on one zero, their energies agreed within 0.13 meV per atom in nine of ten, but about one magnetic run in fifty ended in another state."}, "notes": ["A learned potential took the relaxation's first steps, and DFT finished it. No distortion of lower symmetry was looked for, except any that an order of spins or orbitals brings, so the crystal may be unstable against one.", "The values with spin–orbit coupling rest on a further run, with no atom moved. All the others leave it out.", "The hull is built from a list of measured and predicted phases of these elements, in the same method. Most of those were relaxed by a learned potential and then loosely by DFT, which in a few left the potential's cell as it was.", "In our tests the cohesive energies of 22 transition metals missed by 0.4 eV per atom on average, and a compound carries its elements' errors in proportion.", "The states at the Fermi level are averaged over about 0.1 eV.", "A label such as Ti1 counts that element's sites, in the structure's order.", "The formation energy is relative to ω-Ti (lower in r²SCAN than its usual form), bcc Nb and grey Sn.", "Our list of phases has no other structure of this formula, so none was compared.", "r²SCAN puts grey tin, the reference for Sn, about 0.1 eV per atom too far below white tin, the metal (against the real difference in Mehl et al., arXiv:2010.07168). So a metal's formation energy can be about 0.1 eV too high for each Sn atom, as our fit to measured intermetallics also finds, with a wide scatter. That changes its energy above the hull only where elemental Sn is a competing phase."], "structure": {"cell": {"a": 5.353, "b": 14.087, "c": 8.116}, "sites": [["Ti", "2a", 0, 0, 0], ["Ti", "8f", 0.2456, 0.1677, 0.2529], ["Nb", "2b", 0.5, 0, 0.5513], ["Nb", "4d", 0, 0.1271, 0.6223], ["Nb", "4e", 0.5, 0.1022, 0.852], ["Sn", "2a", 0, 0, 0.3576], ["Sn", "2b", 0.5, 0, 0.158], ["Sn", "4d", 0, 0.192, 0.9467], ["Sn", "4e", 0.5, 0.2046, 0.547]], "relaxed_in": "r²SCAN", "before_relaxation": {"source": "a calculated one from the Alexandria database", "space_group": "Amm2", "cell": {"a": 5.374, "b": 14.145, "c": 8.139}, "sites": [["Ti", "2a", 0, 0, 0], ["Ti", "8f", 0.2453, 0.1677, 0.2542], ["Nb", "2b", 0.5, 0, 0.5546], ["Nb", "4d", 0, 0.127, 0.6234], ["Nb", "4e", 0.5, 0.1024, 0.8532], ["Sn", "2a", 0, 0, 0.3588], ["Sn", "2b", 0.5, 0, 0.159], ["Sn", "4d", 0, 0.192, 0.948], ["Sn", "4e", 0.5, 0.2047, 0.5483]]}}, "values": {"formation_energy_eV_per_atom": -0.268, "energy_above_hull_meV_per_atom": 54, "cohesive_energy_eV_per_atom": 4.96, "band_gap_eV": 0.0, "states_at_fermi_level_per_eV_per_atom": 0.58, "unenhanced_sommerfeld_coefficient_mJ_per_K2_per_mol_of_atoms": 1.37, "density_g_per_cm3": 7.69, "volume_Å3_per_atom": 19.12, "magnetic_order": "none", "formation_energy_with_spin_orbit_eV_per_atom": -0.27, "band_gap_with_spin_orbit_eV": 0.0, "states_at_fermi_level_with_spin_orbit_per_eV_per_atom": 0.59, "dimensions_of_bonding": 3, "is_polar": true, "nearest_neighbours_Å": {"Ti–Ti": 2.63, "Ti–Sn": 2.74, "Nb–Sn": 2.79, "Nb–Nb": 2.83}, "neighbours": {"Ti1": "5 Sn (2 at 2.74, 1 at 2.90 and 2 at 2.97 Å), 6 Nb (4 at 3.27 and 2 at 3.55 Å) and 4 Ti at 3.39 Å", "Ti2": "3 Ti (1 at 2.63, 1 at 2.72 and 1 at 3.39 Å), 6 Sn at 2.80 to 2.85 Å and 2 Nb at 3.32 and 3.35 Å", "Nb1": "6 Nb (2 at 2.83 and 4 at 3.27 Å) and 5 Sn (2 at 2.88, 2 at 3.10 and 1 at 3.19 Å)", "Nb2": "5 Sn at 2.79 to 2.95 Å, 5 Nb (2 at 3.27, 2 at 3.28 and 1 at 3.58 Å) and 5 Ti (2 at 3.32, 2 at 3.35 and 1 at 3.55 Å)", "Nb3": "4 Nb (1 at 2.83, 1 at 2.88 and 2 at 3.28 Å), 5 Sn (2 at 2.87, 2 at 3.06 and 1 at 3.15 Å) and 2 Ti at 3.27 Å", "Sn1": "4 Nb (2 at 2.80 and 2 at 3.10 Å), 5 Ti (4 at 2.83 and 1 at 2.90 Å) and 2 Sn at 3.13 Å", "Sn2": "6 Ti (4 at 2.83 and 2 at 2.97 Å), 3 Nb (2 at 2.87 and 1 at 3.19 Å) and 2 Sn at 3.13 Å", "Sn3": "5 Ti (1 at 2.74, 2 at 2.83 and 2 at 2.85 Å), 4 Nb (1 at 2.79, 1 at 2.92 and 2 at 3.06 Å) and 2 Sn at 3.15 Å", "Sn4": "4 Ti (2 at 2.80 and 2 at 2.81 Å), 5 Nb at 2.87 to 3.15 Å and 2 Sn at 3.15 Å"}, "lowest_mixture_of_other_formulas": [{"formula": "Ti6Sn5", "space_group": "P6_3/mmc", "share_of_atoms": 0.573, "formation_energy_eV_per_atom": -0.397, "structure_is_from": "the Materials Project"}, {"formula": "Nb3Sn", "space_group": "Pm-3n", "share_of_atoms": 0.389, "formation_energy_eV_per_atom": -0.226, "structure_is_from": "the Materials Project"}, {"formula": "Nb6Sn5", "space_group": "Immm", "share_of_atoms": 0.038, "formation_energy_eV_per_atom": -0.183, "structure_is_from": "the Materials Project"}], "energy_above_that_mixture_meV_per_atom": 54}, "notes_on_the_results": {"notes": ["No lower state came from starting with parallel or opposed spins."]}, "run_times": {"relaxation_and_ground_state": ["The learned potential PET-MAD, first guess at the structure, which DFT may not use (16 atoms): 16 s on 4 vCPUs (AMD EPYC).", "r²SCAN single point, 6 runs (16 atoms): from 23 s (120 k-points, light settings) to 1.7 min (45 k-points, spin-polarised) on 4 vCPUs (Intel Xeon), summing to 5.5 min.", "r²SCAN single point, 9 runs: from 11 s (16 atoms, 120 k-points, spin-polarised, light settings) to 73 s (32 atoms, 96 k-points, spin-polarised, light settings) on 16 vCPUs, summing to 4.5 min.", "r²SCAN relaxation (16 atoms, 120 k-points, 7 steps): 51 s on 16 vCPUs (Intel Xeon).", "r²SCAN single point with band energies (16 atoms, 150 k-points, bands at 137 k-points): 80 s on 16 vCPUs (Intel Xeon).", "r²SCAN single point with density of states (16 atoms, 60 k-points, 480-point k-mesh for the density of states): 35 s on 16 vCPUs (Intel Xeon).", "r²SCAN+SOC single point with density of states (16 atoms, 60 k-points, 480-point k-mesh for the density of states): 47 s on 16 vCPUs (AMD EPYC).", "Together these used 2.5 vCPU-hours."]}}